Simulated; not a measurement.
{"formula": "RbCeSe2", "space_group": "P6_3/mmc", "property": "relaxed structure and formation energy", "method": {"name": "r²SCAN+rVV10", "program": "dft"}, "notes": ["A learned potential took the relaxation's first steps, and DFT finished it. No distortion of lower symmetry was looked for, except any that an order of spins or orbitals brings, so the crystal may be unstable against one.", "The hull is built from a list of measured and predicted phases of these elements, in the same method. Most of those were relaxed by a learned potential and then loosely by DFT, which in a few left the potential's cell as it was.", "The formation energy is relative to bcc Rb, fcc Ce and trigonal Se.", "r²SCAN leaves the 4f electron of trivalent Ce at the Fermi level, which can make an insulator a metal. A partly filled 4f shell has several states in r²SCAN, and a calculation can end in one that is up to 0.1 eV per atom above the lowest.", "Its gap is called direct or indirect in the zone of the magnetic cell, which is twice as large as the crystal's primitive cell and folds its bands.", "r²SCAN+rVV10 can choose the wrong magnetic order, or give one to a crystal that really has none.", "The moment on Ce is the spin alone, without the orbital moment, which opposes the spin and is usually larger."], "caution": "Some of these results are doubtful; see the notes after them.", "values": {"formation_energy_eV_per_atom": -2.014, "energy_above_hull_meV_per_atom": 0, "cohesive_energy_eV_per_atom": 4.66, "band_gap_eV": 0.99, "gap_is_direct": true, "least_direct_gap_eV": 0.99, "density_g_per_cm3": 4.84, "volume_Å3_per_atom": 32.89, "magnetic_order": "antiferromagnetic", "kind_of_order_is_decided_in_this_method": false, "net_moment_μB_per_formula_unit": 0.0, "dimensions_of_bonding": 3, "is_polar": false, "nearest_neighbours_Å": {"Ce–Se": 3.0, "Rb–Se": 3.45}, "neighbours": {"Rb": "6 Se at 3.45 Å [RbSe₆ trigonal prism]", "Ce": "6 Se at 3.00 Å [CeSe₆ octahedron, angles 86 to 94°]", "Se": "3 Ce at 3.00 Å and 3 Rb at 3.45 Å"}, "lowest_mixture_of_other_formulas": [{"formula": "Rb2Ce3Se6", "space_group": "C2/m", "share_of_atoms": 0.55, "formation_energy_eV_per_atom": -1.959, "structure_is_from": "Alexandria"}, {"formula": "RbCe2Se3", "space_group": "P6_3/mmc", "share_of_atoms": 0.3, "formation_energy_eV_per_atom": -2.04, "structure_is_from": "Alexandria"}, {"formula": "Rb2Se", "space_group": "Pnma", "share_of_atoms": 0.15, "formation_energy_eV_per_atom": -1.264, "structure_is_by_analogy": true}], "energy_above_that_mixture_meV_per_atom": -135}, "measured": ["Measured on RbCeSe2 (R-3m): volume 32.86 Å³/atom (153 K, diffraction)."], "structure": {"cell": {"a": 4.382, "c": 15.818}, "sites": [["Rb", "2c", "1/3", "2/3", 0.25], ["Ce", "2a", 0, 0, 0], ["Se", "4f", "1/3", "2/3", 0.6014]], "relaxed_in": "r²SCAN+rVV10", "before_relaxation": {"source": "a calculated one from the Alexandria database", "space_group": "P6_3/mmc", "cell": {"a": 4.403, "c": 16.013}, "sites": [["Rb", "2c", "1/3", "2/3", 0.25], ["Ce", "2a", 0, 0, 0], ["Se", "4f", "1/3", "2/3", 0.5998]]}}, "notes_on_the_results": {"notes": ["The lowest orders that were compared lie within 1 meV per magnetic atom of each other, so in this method the crystal would order only below about 10 K, if at all, unless other pairs of spins couple more strongly.", "Through its 6 Se, Ce shares edges with 6 Ce. That count leaves out Rb.", "The Rb₂Se in the mixture lies 3 meV per atom below a measured form, which is in space group Fm-3m (COD 1535077).", "Another structure of this formula, a measured one (COD 4318770) in space group R-3m, lies 3 meV per atom below the crystal, which counts as a tie, and has nearly the same volume.", "The magnetic order is undecided, since the lowest states are too close to rank with confidence.", "Beside the open 4f shell of trivalent Ce, the gap in r²SCAN+rVV10 usually opens at the 4f levels, and one of this size was typically a third of HSE06's in our tests."], "on_the_method": {"known_error": "On compounds with a large volume per atom in our tests, it missed measured formation enthalpies by 0.06 eV per atom and volumes by 1.7% on average. Its competing phases and elements may have used any of our builds. Put on one zero, their energies agreed within 0.13 meV per atom in nine of ten, but about one magnetic run in fifty ended in another state."}}, "run_times": {"relaxation_and_ground_state": ["The learned potential PET-MAD, first guess at the structure, which DFT may not use (8 atoms): 14 s on 4 vCPUs (AMD EPYC).", "r²SCAN+rVV10 single point, 5 runs (spin-polarised): from 24 s (8 atoms, 72 k-points, light settings) to 61 s (8 atoms, 54 k-points) on 4 vCPUs (Intel Xeon), summing to 3.6 min.", "r²SCAN+rVV10 single point, 6 runs (spin-polarised): from 11 s (16 atoms, 36 k-points, light settings) to 2.9 min (16 atoms, 200 k-points) on 16 vCPUs, summing to 7.6 min.", "r²SCAN+rVV10 relaxation (8 atoms, 98 k-points, spin-polarised, 5 steps): 25 s on 16 vCPUs (AMD EPYC).", "r²SCAN+rVV10 single point (8 atoms, 72 k-points, light settings): 5 s on 4 vCPUs (Intel Xeon).", "r²SCAN+rVV10 single point with band energies, 2 runs (16 atoms, 200 k-points, spin-polarised): 2.6 min (bands at 17 k-points) and 3.7 min (bands at 71 k-points) on 16 vCPUs (Intel Xeon).", "Together these used 4.1 vCPU-hours."]}}